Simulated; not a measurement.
{"formula": "LiGaO2", "space_group": "Pna2_1", "property": "the elastic constants, and the bulk, shear and Young's moduli", "method": {"name": "small strains, starting from the crystal as relaxed in MS2", "program": "VASP 6.6.1", "run_in": "MS2", "as_run": ["VASP strained the relaxed crystal, in MS2."], "in_general": "The cell is strained slightly along each independent direction, its atoms are relaxed, and the elastic constants are read from the stresses, in the ground state's own method and magnetic order. The moduli are Hill's means for a dense polycrystal at 0 K. They say how a perfect crystal gives at first, and nothing of when it yields or breaks. Our DFT code, VASP or ABINIT gives the forces and stresses, and our own scripts fit the constants to them. Outside our DFT code they also relax the atoms, and they correct VASP's stress for its cutoff."}, "notes": ["VASP strained the relaxed crystal, in MS2."], "values": {"bulk_modulus_in_GPa": 97, "shear_modulus_in_GPa": 48, "Young's_modulus_in_GPa": 124}, "structure": {"cell": {"a": 5.394, "b": 6.348, "c": 5.01}, "sites": [["Li", "4a", 0.0823, 0.1243, 0], ["Ga", "4a", 0.0828, 0.6258, -0.0037], ["O", "4a", 0.0715, 0.615, 0.6247], ["O", "4a", 0.0898, 0.1358, 0.6076]], "relaxed_in": "MS2", "starting_structure": "a measured one from the Crystallography Open Database"}, "notes_on_the_results": {"notes": ["Elastic constants in GPa (atoms relaxed under strains of about 1%, x along a and y in the plane of a and b): C₁₁ = 179, C₁₂ = 74.4, C₁₃ = 59.4, C₂₂ = 151, C₂₃ = 60.3, C₃₃ = 160, C₄₄ = 50.2, C₅₅ = 41.6, C₆₆ = 51.9.", "A polycrystal, by Hill's mean: bulk modulus 97.2 GPa, shear modulus 48.1 GPa, Young's modulus 124 GPa, Poisson's ratio 0.29."]}, "run_times": {"this_calculation": ["The learned potential PET-OMat, finite-difference Hessian to precondition DFT's relaxation, 7 runs (16 atoms): 10 to 15 s each on 4 vCPUs (AMD EPYC), summing to 95 s.", "VASP, MS2 relaxation in a fixed cell for the elastic constants, 7 runs (16 atoms, 120 k-points): from 5.8 min (4 steps) to 13 min (7 steps) on 16 vCPUs, summing to 62 min.", "Together these used 17 vCPU-hours."]}}